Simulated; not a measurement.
{"material": "amorphous B₄₇Al₃₃Si₂₀ oxide", "nominal_atomic_percent": {"Al": 12.69, "B": 18.08, "O": 61.54, "Si": 7.69}, "how_its_cells_were_made": "The learned potential PET-MAD-S 1.6 cooled 6 melts of about 99 atoms (starting temperature 3200 to 4300 K) at 87 to 120 K/ps, with its pressure corrected to DFT's, to 45% of their starting temperature, and then to 300 K in a few ps. VASP, in r²SCAN+rVV10 without spin, then relaxed each glass's atoms and volume at 0 K. Springs kept the hot anions from pairing. So fast a quench leaves more disorder than a real glass has, and the composition may really crystallise or unmix.", "cells": 6, "density": {"method": "The volume that VASP's r²SCAN+rVV10 gave after the learned potential's quench.", "known_error": "It was 4% from the measured density (root mean square) in 45 oxide glasses and dense films.", "g_per_cm3": 2.27}, "thermal_conductivity": {"method": "Calculated by the harmonic theory of Allen and Feldman, in r²SCAN+rVV10 without spin, by our plane-wave PAW DFT code. That relaxed each cell's atoms again at its volume, to 0.003 eV/Å, and found its force constants by perturbation theory, at 500 eV and Γ. They were interpolated to 4×4×4 wavevectors, with the long-ranged forces of the Born charges. A mode's diffusivity sums its couplings to the others by the heat flux, and we gave that sum's delta function a Gaussian's standard deviation of 1.7 to 1.8 meV, which is four spacings of the lower half of the modes. The modes have Bose–Einstein statistics, and the structure is frozen at every temperature. Anharmonicity, the long free paths of sound waves, any electrons' heat and a film's interfaces are left out.", "known_error": "It usually reads low, and it failed its check on films. For about 55 bulk oxide glasses at room temperature, it gave a median 0.8 of the measured value, and 0.65 to 1.1 for eight in ten. About a quarter of those were measured as diffusivities, which we multiplied by our own heat capacities. For 19 oxide and nitride films the median was 0.8 too, but that range was 0.5 to 1.6, and it predicted the changes between one laboratory's films no better than assuming none. In–Zn and In–Ga–Zn oxides read 0.45 to 0.75, and no oxide of Hf or Zr could be checked. Other temperatures are nearly unchecked, and the cold values can be much lower still, as Si₃N₄'s was at 100 K.", "numerical_tests": "In tests on three to fourteen oxide cells each, other k-points, a higher cutoff or HSE06 moved the value at 300 K by under 2%. Twice the atoms moved Al₂O₃'s by 2%, and SiO₂'s by −1 ± 8%. VASP's force constants, with our own sum, agreed within 3% in two cells.", "cautions": ["Some of these results are doubtful; see the notes after them."], "at_300_k_w_per_m_k": 0.764, "its_standard_error_over_the_cells": 0.02, "by_cell_at_300_k_w_per_m_k": {"1": 0.717, "2": 0.722, "3": 0.757, "4": 0.837, "5": 0.756, "6": 0.798}, "thermal_diffusivity_at_300_k_mm2_per_s": 0.412, "by_temperature_w_per_m_k": {"100 K": 0.364, "150 K": 0.512, "200 K": 0.621, "250 K": 0.702, "300 K": 0.764, "400 K": 0.852, "500 K": 0.909, "600 K": 0.947}, "notes_on_the_results": {"cautions": ["In cell 6, some interpolated modes away from Γ are imaginary, and are left out."]}}, "minimum_thermal_conductivity": {"method": "Cahill and Pohl's formula, for comparison, with the speeds of sound from Voigt's averages of VASP's r²SCAN+rVV10 elastic constants. For those a learned potential proposed how the ions follow a strain.", "known_error": "For about 75 oxides and nitrides, the value at 300 K was a median 1.0 times the measured one, and 0.7 to 1.6 for eight in ten. Such cells' Young's moduli average about a fifth under the measured ones, so the speeds are probably a tenth low.", "longitudinal_and_transverse_speeds_km_per_s": [5.6, 3.27], "at_300_k_w_per_m_k": 1.1, "at_high_temperature_w_per_m_k": 1.2}, "thermodynamics": {"method": "Our harmonic sums over the same r²SCAN+rVV10 modes of our DFT code, at constant volume.", "known_error": "They weren't checked against measurements. They leave out anharmonicity, expansion, the glass transition and the configurational entropy.", "heat_capacity_j_per_g_k": {"100 K": 0.29, "150 K": 0.451, "200 K": 0.592, "250 K": 0.713, "300 K": 0.816, "400 K": 0.976, "500 K": 1.09, "600 K": 1.17}, "vibrational_entropy_at_300_k_j_per_k_and_mole_of_atoms": 13.4, "zero_point_energy_mev_per_atom": 112.0}, "vibrations": {"method": "Our sums over the same harmonic r²SCAN+rVV10 modes and Allen–Feldman diffusivities of our DFT code, with the cells pooled. A participation ratio is 1 where all atoms share a mode's energy equally.", "known_error": "They weren't checked against measurements. In four cells of various glasses, VASP's wavenumbers agreed within about 5 cm⁻¹ (root mean square). So small a cell describes the lowest band poorly, and overstates a localised mode's participation ratio.", "columns": ["per cent of the modes", "their mean diffusivity in mm²/s", "per cent of the conductivity at 300 K", "their mean participation ratio at Γ", "per cent of the infrared intensity at Γ, by the Born charges of every cell"], "by_wavenumber_per_cm": {"0 to 100": [5.6, 0.732, 17.4, 0.43, 0.1], "100 to 200": [11.8, 0.534, 25.8, 0.41, 0.6], "200 to 300": [11.2, 0.467, 19.9, 0.42, 1.6], "300 to 400": [10.4, 0.397, 14.0, 0.4, 3.2], "400 to 500": [8.6, 0.333, 8.4, 0.4, 4.6], "500 to 600": [7.8, 0.252, 4.8, 0.35, 5.4], "600 to 700": [9.4, 0.233, 4.4, 0.29, 6.9], "700 to 800": [7.4, 0.226, 2.7, 0.29, 7.5], "800 to 900": [4.8, 0.15, 0.9, 0.19, 6.2], "900 to 1000": [3.8, 0.117, 0.4, 0.15, 5.5], "1000 to 1100": [4.8, 0.145, 0.5, 0.13, 10.1], "1100 to 1200": [3.4, 0.119, 0.2, 0.09, 8.7], "1200 to 1300": [3.1, 0.152, 0.2, 0.1, 10.5], "1300 to 1400": [2.9, 0.203, 0.2, 0.1, 11.2], "1400 to 1500": [3.0, 0.221, 0.1, 0.09, 10.1], "1500 to 1600": [1.9, 0.201, 0.1, 0.06, 7.3], "1600 to 1700": [0.1, 0.13, 0.0, 0.03, 0.4], "1700 to 1800": [0.1, 0.002, 0.0, 0.03, 0.0]}}, "dielectric_response": {"method": "Perturbation theory in r²SCAN+rVV10 by our DFT code, on a shifted 2×2×2 mesh, with the ions' part from the harmonic modes at Γ. One soft mode can dominate that part in a cell, so these are medians over every cell.", "known_error": "These weren't themselves checked against measurements. In 356 oxide cells both constants were a median 2% above those of a method in VASP, whose static constant erred by about 25% against measured oxides. That one was 1.6 to 1.8 times too high for five of nine films with much La or Zr, and only 0.4 to 0.6 of the four highest measured constants, those of Nb₂O₅, SrTa₂O₆, LaLuO₃ and a bismuth borate.", "electronic_dielectric_constant": 2.32, "static_dielectric_constant": 4.87, "mean_born_charges_e": {"Al": 2.72, "B": 2.22, "O": -1.61, "Si": 3.2}}, "run_times": ["r²SCAN+rVV10 relaxation, perturbation theory with a field and Allen–Feldman sums in our DFT code, 6 runs (96 to 101 atoms): 317 to 402 s each on 16 vCPUs (AMD EPYC)."]}